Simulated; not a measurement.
{"formula": "NiRu2Ir3", "space_group": "C2/m", "property": "orbital make-up of the electronic states", "method": {"name": "r²SCAN, with Löwdin's projections of the states", "program": "our DFT code", "known_error": "In our tests on 61 crystals, our DFT code and VASP agreed within 0.05 eV on a centre and 1 point on a share nine times in ten, but another choice of orbitals often changes a share by 10 to 60% of itself, and typically moves a centre by 0.1 eV, or by 0.3 for an early metal's d and 0.7 for a metal's p."}, "notes": ["Our DFT code projects the states on free atoms' orbitals, made orthogonal by Löwdin's method, and our own script averages over energy, so counts and shares are approximate.", "A shell's centre is the mean energy of the middle 80% of its filled states, over all its element's atoms, and its marks are the means around their 10% and 90% points. Its count includes its share of the bonds, so a formally empty shell has one too.", "Energies are from the Fermi level, and states are counted down to −12 eV. A shell may have gaps between its marks, so its centre is a mean and needn't be a level. Weight in a distant band can pull a mark far out, and the centre too.", "Densities of states are of both spins, and are converged to about 5%, except beside narrow peaks and in dips. Those at the Fermi level are averaged over about 0.1 eV, so beside a steep edge they take in its tail.", "The rest of the states lies in shells that aren't named, such as most elements' outer s, or in no orbital, as between the atoms. Most metals' empty p shells aren't projected on, so their neighbours' counts and shares take in part of that weight.", "These states are calculated without spin–orbit coupling, which would split Ir 5d."], "values": {"filled_shells": {"Ni 3d": {"electrons_per_atom": 8.8, "centre_eV": -2.09, "lower_mark_eV": -4.2, "upper_mark_eV": -0.7}, "Ru 4d": {"electrons_per_atom": 7.2, "centre_eV": -3.25, "lower_mark_eV": -6.1, "upper_mark_eV": -0.7}, "Ir 5d": {"electrons_per_atom": 7.8, "centre_eV": -3.95, "lower_mark_eV": -6.6, "upper_mark_eV": -1.0}}, "states_at_the_fermi_level_per_eV_per_atom": 0.87, "mean_states_per_eV_per_atom_in_ranges_from_the_fermi_level": {"−1.5 to 0 eV": 1.14, "−0.3 to 0 eV": 0.85, "0 to 0.3 eV": 1.01, "0 to 1.5 eV": 1.08}, "shares_at_the_fermi_level_percent": {"Ir 5d": 43, "Ru 4d": 34, "Ni 3d": 17, "the rest": 5}, "states_at_the_fermi_level_per_eV_per_atom_of_its_element": {"Ni 3d": 0.87, "Ru 4d": 0.9, "Ir 5d": 0.76}}, "structure": {"cell": {"a": 4.631, "b": 7.994, "c": 4.625, "beta": 109.58}, "sites": [["Ni", "2a", 0, 0, 0], ["Ru", "4g", 0, 0.3308, 0], ["Ir", "2d", 0, 0.5, 0.5], ["Ir", "4h", 0, 0.1658, 0.5]], "relaxed_in": "r²SCAN", "starting_structure": "a calculated one from the Alexandria database"}, "ground_state": {"method": "r²SCAN", "program": "our DFT code", "energy_above_hull_meV_per_atom": 52, "magnetic_order": "none"}, "notes_on_the_results": {"notes": ["Within 1.5 eV of the Fermi level the density of states, per eV and atom and averaged over about 0.1 eV, is highest (1.39) at the lower end of that range. Within 1.5 eV of the Fermi level it is lowest (0.84) at −0.10 eV."]}, "run_times": {"this_property": ["Our DFT code, r²SCAN single point with density of states (6 atoms, 648 k-points, 4,335-point k-mesh for the density of states): 84 s on 16 vCPUs (Intel Xeon)."]}}